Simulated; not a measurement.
{"formula": "SrZnB2O5", "space_group": "C2", "property": "second-order optical susceptibility", "method": {"name": "r²SCAN perturbation theory to third order, for the electrons at low frequency with the ions held", "program": "The DFT code, with our own scripts for the figures over directions", "known_error": "In our tests on 17 crystals with gaps over 1.5 eV in r²SCAN, a main entry was typically 15% from the one measured with infrared light and at worst 3 times it, in NaNO₂, and small entries were far rougher."}, "notes": ["The response has local fields but no excitons, and keeps r²SCAN's own gap, which is about 4.3 eV on its k-mesh, though a mesh can miss the band edges.", "d is half of χ⁽²⁾, in Voigt's notation with x along a, y along b and z normal to both. Symmetry, and Kleinman's at low frequency, gives the entries that aren't listed, and all change sign in the inverted crystal.", "A powder's d is Kurtz and Perry's root mean square over orientations, which ignores phase matching. The largest d is a size, without its sign.", "Miller's ratio is the powder's d over the cube of the mean linear susceptibility.", "r²SCAN can make the gap of an oxide of Zn far too narrow and the electrons' response too large, as in our tests it made ZnO's d₃₃ three times what Zu et al. (arXiv:2304.14532) measured.", "The remaining notes are on the crystal's structure and ground state.", "The gap in r²SCAN is typically 20 to 30% too narrow, by our tests."], "structure": {"cell": {"a": 6.214, "b": 9.062, "c": 3.816, "beta": 98.05}, "sites": [["Sr", "2a", 0, 0, 0], ["Zn", "2b", 0, 0.4157, 0.5], ["B", "4c", 0.1789, 0.7046, 0.3702], ["O", "2b", 0, 0.7716, 0.5], ["O", "4c", 0.1991, 0.2922, 0.8123], ["O", "4c", 0.226, 0.5591, 0.4235]], "relaxed_in": "r²SCAN", "starting_structure": "a calculated one, made by putting other elements into a structure from the Materials Project or the Crystallography Open Database and relaxing it with the learned potential PET-OMat"}, "values": {"powder_d_pm_per_V": 1.38, "largest_d_with_pump_and_harmonic_polarised_alike_pm_per_V": 2.33, "light_polarised_for_that_d": "at θ = 60° from z and φ = 142° from x", "d_pm_per_V": {"d16": 1.41, "d22": -1.09, "d14": -1.07, "d23": 0.69}, "refractive_indices_for_light_polarised": {"at θ = 13° from z and φ = 0° from x": 1.623, "at θ = 77° from z and φ = 180° from x": 1.725, "along b": 1.739}, "miller_ratio_pm_per_V": 0.208}, "ground_state": {"method": "r²SCAN", "program": "dft", "energy_above_hull_meV_per_atom": 23, "magnetic_order": "none"}, "run_times": {"this_property": ["r²SCAN DFPT Raman tensors and χ⁽²⁾ with their ground state (9 atoms, 36 k-points, 96-point k-mesh for the density and further k-points of its own for the field's response): 49 s on 16 vCPUs (Intel Xeon)."]}}